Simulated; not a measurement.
{"material": "amorphous Al₅₈Si₃₅Ba₇ oxide", "nominal_atomic_percent": {"Al": 21.97, "Ba": 2.65, "O": 62.12, "Si": 13.26}, "how_its_cells_were_made": "The learned potential PET-MAD-S 1.6 cooled 6 melts of about 100 atoms (starting temperature 3600 to 4300 K) at 79 to 94 K/ps, with its pressure corrected to DFT's, to 45% of their starting temperature, and then to 300 K in a few ps. VASP, in r²SCAN+rVV10 without spin, then relaxed each glass's atoms and volume at 0 K. Springs kept the hot anions from pairing. So fast a quench leaves more disorder than a real glass has, and the composition may really crystallise or unmix.", "cell": "Number 4 of 6. One cell's values scatter about the glass's.", "atoms_in_the_cell": {"Al": 22, "Ba": 3, "O": 62, "Si": 13}, "structure": {"method": "A learned potential's quench, last relaxed in r²SCAN+rVV10 by our DFT code.", "cubic_cell_side_angstrom": 10.72, "positions_angstrom": {"Al": [[7.79, 0.73, 0.19], [0.45, 1.12, 6.44], [7.0, 5.05, 6.55], [7.53, 7.75, 2.04], [9.52, 9.03, 3.43], [0.84, 3.84, 4.77], [10.41, 1.6, 9.43], [2.01, 4.05, 7.53], [3.34, 5.03, 4.52], [10.15, 4.17, 0.07], [8.4, 10.54, 5.94], [4.72, 8.98, 0.2], [10.09, 5.49, 7.08], [5.96, 2.56, 7.21], [8.8, 2.87, 5.47], [5.62, 6.54, 0.56], [6.12, 6.27, 4.11], [9.33, 6.18, 4.44], [10.59, 0.37, 1.36], [0.94, 10.03, 9.32], [1.15, 0.54, 3.95], [0.2, 8.6, 5.75]], "Ba": [[1.76, 6.76, 9.96], [6.17, 3.5, 2.0], [2.58, 2.52, 0.45]], "O": [[2.5, 9.31, 9.07], [2.2, 4.27, 3.26], [9.61, 5.53, 9.89], [10.64, 8.81, 9.98], [6.5, 6.18, 2.24], [3.77, 10.23, 1.02], [8.65, 7.72, 8.92], [3.93, 8.23, 6.89], [7.69, 5.59, 4.9], [6.37, 8.09, 7.81], [1.69, 6.76, 2.23], [6.9, 10.58, 5.1], [9.19, 10.28, 0.79], [10.07, 6.83, 5.94], [10.08, 4.05, 5.95], [0.92, 10.43, 5.49], [0.82, 0.57, 10.61], [7.76, 9.46, 2.88], [5.16, 10.41, 3.24], [1.33, 8.47, 7.07], [2.26, 4.36, 5.78], [8.79, 7.69, 0.8], [0.4, 3.13, 9.75], [2.91, 6.7, 4.54], [0.79, 2.09, 4.79], [7.23, 3.28, 6.2], [6.18, 8.3, 0.97], [6.28, 1.12, 8.09], [8.8, 1.68, 9.86], [5.83, 4.13, 8.09], [0.04, 10.28, 2.89], [7.94, 1.55, 1.79], [10.6, 2.01, 1.98], [9.39, 9.33, 5.15], [8.95, 7.35, 3.24], [8.93, 3.89, 1.3], [3.22, 4.12, 8.8], [0.67, 8.11, 4.12], [9.34, 1.34, 6.13], [5.14, 9.79, 9.41], [8.36, 9.86, 7.47], [8.73, 2.96, 3.76], [10.69, 5.13, 3.67], [4.05, 7.35, 0.23], [5.66, 6.2, 6.21], [0.24, 0.47, 8.15], [6.88, 6.07, 10.03], [4.47, 6.32, 8.51], [4.37, 2.3, 6.54], [4.98, 4.88, 4.03], [6.05, 1.2, 10.7], [2.64, 0.76, 3.02], [8.33, 5.48, 7.72], [6.08, 8.05, 4.16], [3.0, 8.91, 3.16], [0.85, 4.71, 1.02], [4.85, 4.75, 10.71], [7.73, 9.67, 9.88], [3.11, 10.67, 6.92], [1.85, 2.22, 7.32], [3.86, 1.39, 9.01], [0.84, 5.26, 7.93]], "Si": [[6.44, 9.62, 3.89], [9.09, 2.58, 2.24], [7.59, 8.91, 8.42], [1.13, 5.26, 2.49], [5.1, 7.24, 7.33], [2.11, 7.66, 3.56], [5.36, 0.65, 9.33], [2.74, 9.16, 7.45], [3.67, 10.27, 2.62], [3.34, 1.46, 7.42], [4.69, 4.8, 9.08], [9.11, 8.89, 10.56], [8.27, 6.16, 9.3]]}}, "density": {"method": "The volume that VASP's r²SCAN+rVV10 gave after the learned potential's quench.", "known_error": "It was 4% from the measured density (root mean square) in 45 oxide glasses and dense films.", "g_per_cm3": 3.18}, "thermal_conductivity": {"method": "Calculated by the harmonic theory of Allen and Feldman, in r²SCAN+rVV10 without spin, by our plane-wave PAW DFT code. That relaxed the cell's atoms again at its volume, to 0.003 eV/Å, and found its force constants by perturbation theory, at 500 eV and Γ. They were interpolated to 4×4×4 wavevectors, with the long-ranged forces of the Born charges. A mode's diffusivity sums its couplings to the others by the heat flux, and we gave that sum's delta function a Gaussian's standard deviation of 1.5 meV, which is four spacings of the lower half of the modes. The modes have Bose–Einstein statistics, and the structure is frozen at every temperature. Anharmonicity, the long free paths of sound waves, any electrons' heat and a film's interfaces are left out.", "known_error": "It usually reads low, and it failed its check on films. For about 55 bulk oxide glasses at room temperature, it gave a median 0.8 of the measured value, and 0.65 to 1.1 for eight in ten. About a quarter of those were measured as diffusivities, which we multiplied by our own heat capacities. For 19 oxide and nitride films the median was 0.8 too, but that range was 0.5 to 1.6, and it predicted the changes between one laboratory's films no better than assuming none. In–Zn and In–Ga–Zn oxides read 0.45 to 0.75, and no oxide of Hf or Zr could be checked. Other temperatures are nearly unchecked, and the cold values can be much lower still, as Si₃N₄'s was at 100 K.", "at_300_k_w_per_m_k": 1.0, "along_x_y_and_z_at_300_k_w_per_m_k": [1.01, 0.989, 1.0], "by_temperature_w_per_m_k": {"100 K": 0.432, "150 K": 0.646, "200 K": 0.803, "250 K": 0.917, "300 K": 1.0, "400 K": 1.11, "500 K": 1.18, "600 K": 1.22}}, "dielectric_response": {"method": "Perturbation theory in r²SCAN+rVV10 by our DFT code, on a shifted 2×2×2 mesh, with the ions' part from the harmonic modes at Γ. One soft mode can dominate that part in a cell.", "known_error": "These weren't themselves checked against measurements. In 356 oxide cells both constants were a median 2% above those of a method in VASP, whose static constant erred by about 25% against measured oxides. That one was 1.6 to 1.8 times too high for five of nine films with much La or Zr, and only 0.4 to 0.6 of the four highest measured constants, those of Nb₂O₅, SrTa₂O₆, LaLuO₃ and a bismuth borate.", "electronic_dielectric_constant": 2.66, "static_dielectric_constant": 7.67, "mean_born_charges_e": {"Al": 2.73, "Ba": 2.67, "O": -1.76, "Si": 3.18}}, "run_times": ["r²SCAN+rVV10 relaxation, perturbation theory with a field and Allen–Feldman sums in our DFT code (100 atoms): 367 s on 16 vCPUs (AMD EPYC)."]}